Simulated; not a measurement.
{"formula": "P3N5", "space_group": "C2/c", "property": "band gap", "method": {"name": "HSE06, without phonons or spin–orbit coupling, but for the values that name the coupling", "program": "dft"}, "notes": ["Coordinates of k are in the reciprocal axes of the conventional cell.", "The remaining notes are on the crystal's structure and ground state.", "A measured crystal that otherwise matches it is reported with a distortion to a lower symmetry, which the calculated one lacks."], "values": {"band_gap_eV": 5.06, "gap_type": "indirect", "valence_top_at": "Γ", "conduction_bottom_at": "zone-boundary point k = (0.5, 0.5, 0)", "least_direct_gap_eV": 5.33, "least_direct_gap_at": "zone-boundary point k = (0.5, 0.5, 0)", "band_gap_with_spin_orbit_eV": 5.06}, "measured": ["Measured on P3N5 (amorphous): optical gap 5.1 eV (film, approximate value)."], "structure": {"cell": {"a": 8.132, "b": 5.863, "c": 9.182, "beta": 115.73}, "sites": [["P", "4e", 0, 0.4825, 0.25], ["P", "8f", 0.134, 0.204, 0.0551], ["N", "4a", 0, 0, 0], ["N", "8f", 0.1315, 0.3612, 0.1914], ["N", "8f", 0.1448, 0.3554, 0.9001]], "relaxed_in": "r²SCAN", "starting_structure": "a calculated one from the Materials Project"}, "ground_state": {"method": "r²SCAN", "program": "dft", "energy_above_hull_meV_per_atom": 0, "band_gap_eV": 4.15, "magnetic_order": "none"}, "notes_on_the_results": {"notes": ["Spin–orbit coupling doesn't change the gap in r²SCAN on this structure, and so is taken not to change HSE06's."], "on_the_method": {"known_error": "In our tests on crystals other than halides to which it gave 4 to 6 eV, HSE06 missed 14 measured band gaps by 0.4 eV on average, nearly always too narrow, and 28 edges of absorption by as much, either way."}}, "run_times": {"this_property": ["HSE06 single point with band energies (16 atoms, 30 k-points, bands at 2 k-points): 9 s on 16 vCPUs (AMD EPYC).", "r²SCAN+SOC single point with band energies (16 atoms, 50 k-points, with a search for the band edges over many further k-points): 9 s on 16 vCPUs (AMD EPYC).", "Together these used 4.8 vCPU-minutes.", "Of these, the runs added for a study of the band edges with spin–orbit coupling (methods run: r²SCAN+SOC) used 2.4 vCPU-minutes.", "A calculation may also rest on runs that weren't added for it."]}}